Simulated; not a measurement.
{"formula": "Th2N2Te", "space_group": "I4/mmm", "property": "phonon spectrum", "method": {"name": "harmonic phonons by finite displacements in r²SCAN", "program": "The DFT code for the forces and phonopy 4.13 for the interpolation, with our own scripts for the force constants and sums", "known_error": "In our tests of r²SCAN on insulators without moments, the highest optical frequency at Γ, without any longitudinal shift, was typically 1.3% from the measured one (91 crystals) and the entropy at 298 K 1.2% (62), with nine in ten within about 6 and 4%, but one soft polar mode was 30% too low."}, "notes": ["The force constants are from frozen waves at 10 distinct wavevectors, on a superlattice that is at least 11 Å across.", "The LO–TO splitting is from Born charges and ε∞ found by perturbation theory with r²SCAN.", "The optical frequencies at Γ are without the shift of the longitudinal modes.", "The sums over the modes are given whether or not the crystal survives to each temperature, and leave out anharmonicity and thermal expansion.", "An instability between the calculated wavevectors could be missed, as could a weak one to a uniform strain.", "The Debye temperature is that of a Debye spectrum with the same mean frequency, and can lie far from the usual one, which rests on the sound waves.", "The dispersion's lines are in the reciprocal axes of the conventional cell, and run from Γ up to the wave that doubles the primitive cell. A point with * is interpolated, which is least sure for the lowest branches, and can make a real mode imaginary. At ζ = 0 the longitudinal modes have their shift for that direction.", "Wavevectors q are in the reciprocal axes of the conventional cell.", "The vibrations are calculated without spin–orbit coupling, which can shift them with such heavy atoms.", "The remaining notes are on the crystal's structure and ground state.", "The gap in r²SCAN is typically 20 to 30% too narrow, by our tests.", "With spin–orbit coupling a gap in r²SCAN is usually too narrow, so it needn't be nearer the real one than the gap without."], "values": {"has_imaginary_modes": false, "highest_frequency_cm-1": 661, "optical_frequencies_at_gamma_cm-1": [61, 61, 92, 114, 114, 182, 362, 362, 364, 514, 537, 537], "highest_longitudinal_frequency_at_gamma_cm-1": 612, "frequencies_at_zone_boundary_cm-1": {"q = (0, 0, 1)": [24, 24, 57, 57, 69, 100, 113, 113, 178, 364, 365, 365, 538, 538, 612], "q = (1/2, 0, 1/2)": [46, 79, 83, 87, 94, 95, 99, 167, 176, 391, 402, 458, 459, 583, 595], "q = (1/2, 1/2, 0)": [84, 91, 92, 100, 102, 122, 134, 191, 193, 342, 345, 354, 354, 654, 661]}, "dispersion_cm-1": {"(ζ, 0, 0)": {"ζ = 0": [0, 0, 0, 61, 84, 92, 114, 114, 182, 362, 364, 514, 537, 537, 544], "ζ = 1/4*": [38, 50, 66, 78, 90, 101, 108, 140, 174, 364, 391, 450, 517, 563, 586], "ζ = 1/2": [46, 75, 86, 87, 94, 95, 100, 166, 177, 395, 398, 458, 459, 585, 593], "ζ = 3/4*": [55, 61, 63, 68, 85, 89, 107, 151, 168, 366, 391, 483, 514, 518, 588], "ζ = 1": [24, 24, 57, 57, 69, 100, 113, 113, 178, 364, 365, 365, 538, 538, 612]}, "(ζ, ζ, 0)": {"ζ = 0": [0, 0, 0, 61, 84, 92, 114, 114, 182, 362, 364, 514, 537, 537, 544], "ζ = 1/8*": [24, 38, 59, 68, 90, 95, 116, 126, 177, 348, 373, 474, 520, 566, 576], "ζ = 1/4": [53, 70, 81, 82, 88, 116, 120, 153, 178, 336, 373, 423, 467, 611, 618], "ζ = 3/8*": [82, 88, 89, 90, 92, 121, 127, 180, 188, 336, 364, 371, 394, 644, 648], "ζ = 1/2": [84, 91, 92, 100, 102, 122, 134, 191, 193, 342, 345, 354, 354, 654, 661]}, "(0, 0, ζ)": {"ζ = 0": [0, 0, 0, 61, 61, 114, 114, 118, 182, 362, 362, 364, 537, 537, 612], "ζ = 1/4*": [9, 9, 22, 60, 60, 114, 114, 116, 182, 362, 362, 364, 538, 538, 612], "ζ = 1/2": [17, 17, 43, 59, 59, 111, 114, 114, 180, 363, 363, 364, 538, 538, 612], "ζ = 3/4*": [22, 22, 58, 58, 60, 104, 113, 113, 179, 364, 365, 365, 538, 538, 612], "ζ = 1": [24, 24, 57, 57, 69, 100, 113, 113, 178, 364, 365, 365, 538, 538, 612]}}, "density_of_states": {"bin_width_cm-1": 40, "percent_of_modes": [1, 15, 27, 6, 10, 0, 0, 0, 4, 10, 5, 4, 2, 2, 5, 5, 2]}, "mean_frequency_cm-1": 251, "mean_frequency_by_element_cm-1": {"Th": 121, "N": 465, "Te": 81}, "debye_temperature_of_the_mean_frequency_K": 481, "widest_gap_cm-1": 141, "branch_groups": [{"branches": 9, "range_cm-1": [0, 193], "kinetic_energy_percent": {"Th": 66, "Te": 33}}, {"branches": 6, "range_cm-1": [334, 661], "kinetic_energy_percent": {"N": 98}}], "zero_point_energy_meV_per_atom": 46.6, "vibrational_free_energy_meV_per_atom": {"50 K": 46, "100 K": 42, "200 K": 23, "298 K": -4, "600 K": -127, "1000 K": -348}, "vibrational_entropy_J_per_K_mol_atoms": {"50 K": 4.5, "100 K": 11.8, "200 K": 22.7, "298 K": 30.7, "600 K": 46.5, "1000 K": 58.9}, "isochoric_heat_capacity_J_per_K_mol_atoms": {"50 K": 7.9, "100 K": 13.1, "200 K": 18.5, "298 K": 21.2, "600 K": 23.8, "1000 K": 24.5}, "isochoric_specific_heat_at_298_K_J_per_g_K": 0.171, "mean_on_site_force_constant_N_per_m": {"Th": 256, "N": 189, "Te": 53}, "rms_displacement_along_one_axis_at_298_K_Å": {"Th": 0.068, "N": 0.078, "Te": 0.103}, "rms_displacement_along_one_axis_at_0_K_Å": {"Th": 0.027, "N": 0.054, "Te": 0.042}, "rms_displacement_by_axis_at_298_K_Å": {"Th": {"c": 0.072, "perpendicular to c": 0.066}, "N": {"c": 0.09, "perpendicular to c": 0.071}, "Te": {"c": 0.097, "perpendicular to c": 0.106}}}, "structure": {"cell": {"a": 4.103, "c": 13.177}, "sites": [["Th", "4e", 0, 0, 0.3364], ["N", "4d", 0, 0.5, 0.25], ["Te", "2a", 0, 0, 0]], "relaxed_in": "r²SCAN", "starting_structure": "a measured one from the Crystallography Open Database"}, "ground_state": {"method": "r²SCAN", "program": "dft", "energy_above_hull_meV_per_atom": 0, "magnetic_order": "none"}, "notes_on_the_results": {"notes": ["The zone's boundary is listed only where a wave doubles the cell. The softest mode there has 95% of its kinetic energy on Th, and moves the atoms mostly perpendicular to c."]}, "run_times": {"this_property": ["r²SCAN single point, 18 runs: from 9 s (5 atoms, 256 k-points) to 51 s (10 atoms, 128 k-points) on 4 vCPUs (AMD EPYC), summing to 11 min.", "r²SCAN single point, 18 runs (20 atoms, 64 k-points): 21 to 34 s each on 16 vCPUs (AMD EPYC), summing to 8.2 min.", "r²SCAN DFPT permittivity and Born charges with their ground state (5 atoms, 147 k-points, further k-points of its own for the field's response): 34 s on 4 vCPUs (AMD EPYC).", "phonopy, phonon spectrum and thermal properties from given force constants (5 atoms): 2 s on 4 vCPUs (Intel Xeon).", "phonopy, phonon density of states from given force constants (5 atoms): 1 s on 4 vCPUs (Intel Xeon).", "phonopy, phonon dispersion from given force constants (5 atoms): 1 s on 4 vCPUs (Intel Xeon).", "Together these used 3.0 vCPU-hours."]}}